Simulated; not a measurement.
{"formula": "Ba2In2Se5", "space_group": "Pbca", "property": "relaxed structure and ground state", "method": {"name": "r²SCAN", "program": "VASP 6.6.1", "in_general": "The crystal is relaxed with density functional theory in VASP, a plane-wave PAW code, using r²SCAN, a meta-GGA functional, with spin. DFT starts from a learned potential's guess (PET-MAD or PET-OMat) where that lies near the starting structure, and from the starting structure too where the guess goes far. A few collinear magnetic orders are tried wherever a moment survives, and the relaxation keeps the starting symmetry unless such an order lowers it. All this is at 0 K, for perfectly ordered crystals, without zero-point energy, spin–orbit coupling, a Hubbard U or long-range dispersion forces. VASP gives the energies, forces and stresses, and our own optimiser moves the atoms and the cell, with the stress corrected for the finite cutoff."}, "values": {"volume_Å3_per_atom": 31.58, "density_g_per_cm3": 5.25, "formation_energy_eV_per_atom": -1.52, "cohesive_energy_eV_per_atom": 3.91, "band_gap_eV": 1.92, "least_direct_gap_eV": 1.92, "magnetic_order": "none"}, "structure": {"cell": {"a": 12.372, "b": 13.794, "c": 13.324}, "sites": [["Ba", "8c", 0.0034, 0.193, 0.0283], ["Ba", "8c", 0.2499, 0.6903, 0.7464], ["In", "8c", 0.0596, 0.5507, 0.1977], ["In", "8c", 0.2267, 0.0282, 0.4654], ["Se", "8c", 0.0029, 0.726, 0.219], ["Se", "8c", 0.0688, 0.5719, 0.8907], ["Se", "8c", 0.0912, 0.0255, 0.8777], ["Se", "8c", 0.237, 0.0417, 0.1448], ["Se", "8c", 0.2404, 0.2117, 0.4885]], "relaxed_in": "r²SCAN", "starting_structure": "a measured one from the Crystallography Open Database", "before_relaxation": {"space_group": "Pbca", "cell": {"a": 12.225, "b": 13.657, "c": 13.182}, "sites": [["Ba", "8c", 0.0049, 0.1926, 0.0299], ["Ba", "8c", 0.2496, 0.6904, 0.744], ["In", "8c", 0.0602, 0.5511, 0.1957], ["In", "8c", 0.2281, 0.0267, 0.4651], ["Se", "8c", 0.0022, 0.7264, 0.2174], ["Se", "8c", 0.0675, 0.5734, 0.8928], ["Se", "8c", 0.0906, 0.0261, 0.876], ["Se", "8c", 0.2334, 0.0431, 0.1449], ["Se", "8c", 0.2403, 0.2113, 0.4874]]}}, "measured": ["Measured at an unlisted temperature: a = 12.225 Å, b = 13.657 Å and c = 13.182 Å (Eisenmann and Hofmann, Zeitschrift für anorganische und allgemeine Chemie 580, 151, 1990; COD 1539701). The relaxed volume is 3.3% larger. In the measured cell, the relaxed fractional coordinates put every atom within 0.05 Å of its measured place."], "notes_on_the_results": {"notes": ["Relaxed Ba₂In₂Se₅: space group Pbca, 72 atoms in the primitive cell, 31.58 Å³ per atom, 5.25 g/cm³", "Neighbours: Ba1 has 8 Se at 3.25 to 3.89 Å. Ba2 has 8 Se (7 at 3.29 to 3.50 and 1 at 3.94 Å) [1 more Se at 4.64 Å]. In1 and In2 have 4 Se at 2.53 to 2.65 Å [InSe₄, with angles of 95 to 129°]. Se1 and Se5 have 1 In at 2.53 to 2.56 Å and 4 Ba at 3.26 to 3.50 Å. Se2 has 2 In at 2.59 and 2.60 Å (107° apart) and 2 Ba at 3.37 and 3.53 Å. Se3 has 2 In at 2.64 and 2.65 Å (115° apart) and 3 Ba (1 at 3.25, 1 at 3.47 and 1 at 3.48 Å). Se4 has 2 In at 2.62 Å (96° apart) and 3 Ba (1 at 3.48, 1 at 3.89 and 1 at 3.94 Å). The shortest In–In distance is 3.88 Å.", "Formation energy: −1.520 eV per atom, from bcc Ba (space group Im-3m), tetragonal In (space group I4/mmm) and trigonal Se (space group P3_121).", "Magnetism: no moments survive from a start with parallel spins.", "Band gap (r²SCAN): 1.92 eV, direct, at Γ."]}, "run_times": {"this_calculation": ["The learned potential PET-MAD, first guess at the structure, which DFT may not use (72 atoms): 16 s on 4 vCPUs (Intel Xeon).", "VASP, r²SCAN single point, 2 runs (72 atoms): 36 min (2 k-points, spin-polarised, light settings) and 4.5 h (3×3×3 k-mesh) on 16 vCPUs (Intel Xeon).", "The learned potential PET-OMat, finite-difference Hessian to precondition DFT's relaxation (72 atoms): 18 s on 4 vCPUs (AMD EPYC).", "VASP, r²SCAN relaxation (72 atoms, 2 k-points, 3 steps): 63 min on 16 vCPUs (Intel Xeon).", "VASP, r²SCAN single point with band energies, unfinished (72 atoms, 4 k-points): 6.0 h on 16 vCPUs (Intel Xeon).", "VASP, r²SCAN single point with band energies (72 atoms, 3×3×3 k-mesh, bands at 47 k-points): 5.5 h on 32 vCPUs (AMD EPYC).", "Together these used 371 vCPU-hours."]}}